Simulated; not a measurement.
{"material": "Zn(0001) on LaAlO₃(10−10) (rhombohedral perovskite structure)", "family": "metal films on oxides and halides", "design": {"metal": "Zn(0001)", "substrate": "LaAlO3(10-10)"}, "interface": "Zn(0001) on LaAlO₃(10−10) (rhombohedral perovskite structure)", "metal_structure": "hcp", "model": "A clean film on a clean face, at 0 K. It is strained to a common cell with at least six of its atoms to a layer, and never to a smaller one or a multiple of that, even where the two lattices match, so it usually meets the face at many different sites. The work of adhesion is the work to part them, or twice the metal's surface energy if that is less. The contact angle follows from it by the Young–Dupré equation.", "method": "r²SCAN+rVV10 with PAW at 450 eV, in the DFT code. The learned potential PET-MAD searched for the face's reconstruction and the film's placing, and DFT relaxed the lowest that it found, with the ceramic's lower half held and the film's outer layers rigid. There is no dipole correction. Each material's crystal and surface energy, and an insulator's band edges, were calculated once beforehand, and aren't among this design's timed runs.", "check_against_measurements": {"summary": "The work of adhesion was compared with published wetting, mostly read at second hand (Harding 1970, Ogino 1973, Li 1992, Gladkikh 2015, and others). Nearly all is of liquid drops, whose works were divided by 0.78, the median ratio of the liquids' measured tensions to the calculated surface energies. On 46 pairs, changes were 0.73 J/m² off, against 0.84 for predicting none, but changes of substrate alone were no better than predicting none, and Fe, Co and Ni on silica came out about 1 J/m² too low. So the least change is supported only for a change of metal. A single contact angle, fitted to all pairs, does better, at 0.60. Pairs that reacted in the laboratory were left out, though some are allowed here, such as Ti on MgO. The angle was not scored, and the height and the barrier are unchecked. Three pairs that were found later, on Y₂O₃ and BaTiO₃, were missed by 0.4 to 0.6 J/m², and leave those figures nearly as they are. Only 16 of the listed crystals were compared, so the rest are unchecked, as are films of Sb, Bi and compounds.", "properties": {"work of adhesion": {"bar": "missed, with an error in a change of 0.73 J/m² where at most 0.45 was allowed, and 73% of signs right where 80% were needed", "least_change_taken_as_resolved": "0.8 J/m²"}}, "failed": {"a work of adhesion's change between two substrates": "an error in a change of 0.68 J/m², against a bar of 0.45 and 0.60 for predicting no change"}}, "work_of_adhesion_J_per_m2": 0.72, "work_to_part_J_per_m2": 0.72, "work_to_part_before_sides_relax_J_per_m2": 0.89, "work_to_part_by_PET_MAD_J_per_m2": 0.56, "given_back_as_sides_relax_J_per_m2": {"film": 0.1, "ceramic": 0.07}, "contact_angle_degrees": 76, "metal_surface_energy_J_per_m2": 0.58, "ceramic_surface_energy_mean_of_both_faces_J_per_m2": 1.86, "first_layer_above_highest_ceramic_atom_angstrom": 2.44, "first_layer_to_nearest_ceramic_atom": {"Zn–O": {"least_angstrom": 2.0, "mean_angstrom": 3.37, "film_atoms": 12, "film_atoms_near_the_least": 2, "near_means_within_angstrom": 0.35}, "Zn–La": {"least_angstrom": 3.44, "mean_angstrom": 3.96, "film_atoms": 12, "film_atoms_near_the_least": 4, "near_means_within_angstrom": 0.35}, "Zn–Al": {"least_angstrom": 3.31, "mean_angstrom": 4.32, "film_atoms": 12, "film_atoms_near_the_least": 2, "near_means_within_angstrom": 0.35}}, "in_the_top_angstrom_of_a_cell_of_the_bare_face": "2 O and 2 La", "area_angstrom2": 70.0, "film_principal_strains": [0.0226, -0.0385], "angle_as_laid_between_film_shortest_in_plane_bond_and_face_shortest_repeat_degrees": 0.0, "k_mesh": [5, 2, 1], "electron_barrier_with_HSE06_edges_eV": 1.71, "ceramic_HSE06_gap_on_its_mesh_eV": 5.29, "barrier_range_over_the_middle_atoms_eV": 0.29, "barrier_definition": "The bulk's HSE06 conduction edge, lined up on the electrostatic potential at the slab's middle atoms, less the slab's r²SCAN+rVV10 Fermi level. The range is the span of those atoms' line-ups. That span is between single sites of a thin, relaxed slab, and isn't the mean's error. In 173 test designs the innermost atoms alone moved the mean by at most about 0.25 eV.", "bulk_HSE06_and_r2SCAN_edges_seconds_on_16_CPUs": 36, "crystals": ["LaAlO₃ is indexed in R-3c, with a = 5.353 Å, c = 13.077 Å, as DFT relaxed it. It started from the Crystallography Open Database's entry 1521190, which PET-MAD relaxed first."], "structure_relaxed_by_PET_MAD": {"cell_angstrom": [[-2.028, 4.954, 0.0], [-12.102, -4.954, 0.0], [0.0, 0.0, 30.388]], "elements": ["O", "O", "O", "La", "La", "Al", "Al", "O", "O", "O", "O", "O", "O", "La", "La", "Al", "Al", "O", "O", "O", "O", "O", "O", "La", "La", "Al", "Al", "O", "O", "O", "O", "O", "O", "La", "La", "Al", "Al", "O", "O", "O", "O", "O", "O", "La", "La", "Al", "Al", "O", "O", "O", "O", "O", "O", "La", "La", "Al", "Al", "O", "O", "O", "Zn", "Zn", "Zn", "Zn", "Zn", "Zn", "Zn", "Zn", "Zn", "Zn", "Zn", "Zn", "Zn", "Zn", "Zn", "Zn", "Zn", "Zn", "Zn", "Zn", "Zn", "Zn", "Zn", "Zn", "Zn", "Zn", "Zn", "Zn", "Zn", "Zn", "Zn", "Zn", "Zn", "Zn", "Zn", "Zn", "Zn", "Zn", "Zn", "Zn", "Zn", "Zn", "Zn", "Zn", "Zn", "Zn", "Zn", "Zn"], "positions_angstrom": [[-9.143, -3.412, 5.501], [-4.887, 3.45, 5.5], [-2.165, 1.704, 6.619], [-9.204, 1.975, 6.414], [-1.154, -0.43, 6.414], [-4.099, -1.662, 6.667], [-12.167, 0.79, 6.666], [-8.427, -0.256, 6.62], [-12.676, -0.862, 6.94], [-5.618, -0.837, 6.94], [-6.52, 1.701, 7.312], [-11.534, -3.302, 7.31], [-11.018, 1.032, 8.05], [-4.028, 1.285, 8.011], [-10.05, -1.262, 8.011], [-1.026, 2.49, 7.869], [-7.066, -0.016, 7.87], [-3.108, -1.03, 8.05], [-7.554, -1.738, 8.636], [-2.582, 3.373, 8.636], [-1.46, 0.888, 8.992], [-8.498, 0.82, 8.993], [-5.961, 0.223, 9.473], [-11.146, -4.558, 9.594], [-7.12, 2.866, 9.595], [-10.082, 1.654, 9.596], [-2.006, -0.817, 9.596], [-12.173, -1.861, 9.473], [-4.518, 2.408, 10.194], [-9.612, -2.408, 10.194], [-10.584, 0.061, 10.496], [-3.478, -0.031, 10.502], [-2.96, 4.333, 11.179], [-8.0, -0.378, 11.014], [-1.946, 2.09, 11.012], [-5.057, 0.835, 11.076], [-11.1, -1.666, 11.071], [-7.15, -2.69, 11.178], [-11.621, -3.376, 11.652], [-6.637, 1.677, 11.655], [-5.547, -0.726, 12.047], [-12.55, -0.909, 12.04], [-10.017, -1.465, 12.649], [-3.076, -1.21, 12.64], [-11.126, 1.187, 12.623], [-14.1, -0.01, 12.775], [-6.033, -2.461, 12.779], [-4.15, 1.464, 12.656], [-8.574, 0.776, 13.337], [-1.531, 0.874, 13.321], [-2.453, 3.363, 13.752], [-7.46, -1.637, 13.738], [-6.695, 2.705, 14.053], [-12.01, -2.091, 14.294], [-6.002, 0.483, 14.306], [-8.975, -0.81, 13.955], [-2.934, 1.703, 13.955], [-10.943, -4.166, 14.044], [-3.805, 0.79, 15.125], [-10.188, -0.889, 15.167], [-10.993, 1.77, 17.774], [-13.505, 2.194, 17.814], [-6.959, 3.427, 17.596], [-9.498, 3.829, 17.58], [-12.02, 4.266, 17.096], [-12.5, -0.297, 17.739], [-2.944, 5.091, 17.627], [-5.446, 5.488, 17.022], [-7.955, 5.896, 17.814], [-8.478, 1.346, 17.666], [-3.955, 7.547, 17.62], [-4.452, 3.043, 17.736], [-9.601, 2.328, 20.108], [-12.121, 2.754, 20.142], [-5.563, 3.994, 20.146], [-8.087, 4.382, 20.112], [-10.614, 4.795, 20.07], [-11.09, 0.247, 20.12], [-13.635, 0.669, 20.124], [-4.067, 6.039, 20.09], [-6.566, 6.441, 20.077], [-7.078, 1.924, 20.107], [-14.657, 3.151, 20.128], [-3.049, 3.562, 20.086], [-10.957, 1.763, 22.518], [-13.481, 2.176, 22.518], [-6.923, 3.415, 22.518], [-9.447, 3.828, 22.518], [-11.971, 4.24, 22.518], [-12.467, -0.301, 22.518], [-2.889, 5.066, 22.518], [-5.413, 5.479, 22.518], [-7.937, 5.892, 22.518], [-8.433, 1.35, 22.518], [-3.903, 7.543, 22.518], [-4.399, 3.002, 22.518], [-9.612, 2.314, 24.888], [-12.136, 2.726, 24.888], [-5.578, 3.965, 24.888], [-8.102, 4.378, 24.888], [-10.626, 4.791, 24.888], [-11.122, 0.249, 24.888], [-13.647, 0.662, 24.888], [-4.068, 6.029, 24.888], [-6.592, 6.442, 24.888], [-7.088, 1.901, 24.888], [-14.661, 3.139, 24.888], [-3.054, 3.552, 24.888]]}, "structure_relaxed_by_DFT": {"cell_angstrom": [[-2.028, 4.954, 0.0], [-12.102, -4.954, 0.0], [0.0, 0.0, 30.388]], "elements": ["O", "O", "O", "La", "La", "Al", "Al", "O", "O", "O", "O", "O", "O", "La", "La", "Al", "Al", "O", "O", "O", "O", "O", "O", "La", "La", "Al", "Al", "O", "O", "O", "O", "O", "O", "La", "La", "Al", "Al", "O", "O", "O", "O", "O", "O", "La", "La", "Al", "Al", "O", "O", "O", "O", "O", "O", "La", "La", "Al", "Al", "O", "O", "O", "Zn", "Zn", "Zn", "Zn", "Zn", "Zn", "Zn", "Zn", "Zn", "Zn", "Zn", "Zn", "Zn", "Zn", "Zn", "Zn", "Zn", "Zn", "Zn", "Zn", "Zn", "Zn", "Zn", "Zn", "Zn", "Zn", "Zn", "Zn", "Zn", "Zn", "Zn", "Zn", "Zn", "Zn", "Zn", "Zn", "Zn", "Zn", "Zn", "Zn", "Zn", "Zn", "Zn", "Zn", "Zn", "Zn", "Zn", "Zn"], "positions_angstrom": [[-9.143, -3.412, 5.501], [-4.887, 3.45, 5.5], [-2.165, 1.704, 6.619], [-9.204, 1.975, 6.414], [-1.154, -0.43, 6.414], [-4.099, -1.662, 6.667], [-12.167, 0.79, 6.666], [-8.427, -0.256, 6.62], [-12.676, -0.862, 6.94], [-5.618, -0.837, 6.94], [-6.52, 1.701, 7.312], [-11.534, -3.302, 7.31], [-11.018, 1.032, 8.05], [-4.028, 1.285, 8.011], [-10.05, -1.262, 8.011], [-1.026, 2.49, 7.869], [-7.066, -0.016, 7.87], [-3.108, -1.03, 8.05], [-7.554, -1.738, 8.636], [-2.582, 3.373, 8.636], [-1.46, 0.888, 8.992], [-8.498, 0.82, 8.993], [-5.961, 0.223, 9.473], [-11.146, -4.558, 9.594], [-7.12, 2.866, 9.595], [-10.082, 1.654, 9.596], [-2.006, -0.817, 9.596], [-12.173, -1.861, 9.473], [-4.518, 2.408, 10.194], [-9.612, -2.408, 10.194], [-10.59, 0.066, 10.512], [-3.477, -0.039, 10.518], [-2.952, 4.328, 11.177], [-8.01, -0.388, 11.039], [-1.963, 2.09, 11.036], [-5.059, 0.846, 11.085], [-11.097, -1.675, 11.081], [-7.149, -2.68, 11.175], [-11.62, -3.392, 11.628], [-6.65, 1.682, 11.631], [-5.556, -0.715, 12.063], [-12.549, -0.927, 12.058], [-9.991, -1.485, 12.633], [-3.071, -1.181, 12.702], [-11.107, 1.173, 12.668], [-14.096, -0.005, 12.766], [-6.026, -2.463, 12.768], [-4.144, 1.505, 12.635], [-8.582, 0.767, 13.305], [-1.528, 0.892, 13.288], [-2.486, 3.368, 13.754], [-7.473, -1.654, 13.734], [-6.701, 2.668, 14.044], [-12.024, -2.099, 14.333], [-6.016, 0.474, 14.336], [-8.979, -0.812, 13.949], [-2.938, 1.695, 13.946], [-10.96, -4.151, 14.037], [-3.763, 0.614, 15.01], [-10.247, -0.798, 15.102], [-11.038, 1.765, 17.625], [-13.547, 2.191, 17.746], [-6.986, 3.41, 17.654], [-9.542, 3.826, 17.616], [-12.071, 4.263, 17.084], [-12.551, -0.294, 17.68], [-2.985, 5.068, 17.562], [-5.495, 5.446, 16.989], [-7.98, 5.883, 17.748], [-8.513, 1.338, 17.603], [-4.0, 7.518, 17.606], [-4.477, 3.0, 17.594], [-9.655, 2.324, 20.004], [-12.164, 2.75, 20.017], [-5.606, 3.996, 19.972], [-8.136, 4.391, 20.02], [-10.661, 4.799, 19.995], [-11.138, 0.251, 19.983], [-13.683, 0.673, 20.014], [-4.108, 6.04, 19.998], [-6.61, 6.454, 20.016], [-7.121, 1.918, 20.002], [-14.702, 3.148, 20.022], [-3.099, 3.562, 19.977], [-10.99, 1.773, 22.38], [-13.514, 2.186, 22.38], [-6.956, 3.424, 22.38], [-9.48, 3.837, 22.38], [-12.004, 4.25, 22.38], [-12.5, -0.292, 22.38], [-2.921, 5.076, 22.38], [-5.445, 5.488, 22.38], [-7.97, 5.901, 22.38], [-8.466, 1.36, 22.38], [-3.935, 7.553, 22.38], [-4.431, 3.011, 22.38], [-9.645, 2.323, 24.75], [-12.169, 2.736, 24.75], [-5.611, 3.974, 24.75], [-8.135, 4.387, 24.75], [-10.659, 4.8, 24.75], [-11.155, 0.259, 24.75], [-13.679, 0.672, 24.75], [-4.101, 6.039, 24.75], [-6.625, 6.452, 24.75], [-7.121, 1.91, 24.75], [-14.693, 3.149, 24.75], [-3.087, 3.562, 24.75]]}, "run_times": ["search of a film's placings with PET-MAD (108 atoms): 99 s on 16 vCPUs (Intel Xeon).", "r²SCAN+rVV10 relaxation of a slab, 5 runs (48 to 108 atoms): 60 to 327 s each on 16 vCPUs (AMD EPYC, Intel Xeon).", "r²SCAN+rVV10 levels of a slab (108 atoms): 56 s on 16 vCPUs (AMD EPYC)."]}